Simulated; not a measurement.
{"material": "amorphous Ti₀.₇Hf₀.₃O₁.₇₁N₀.₁₉ on 4H-SiC", "family": "amorphous insulators on GaN and silicon carbide", "design": {"channel": "4H-SiC", "host": "Ti", "guest": "Hf", "share": 0.3, "nitrogen": 0.1}, "what": "one periodic stack of amorphous Ti₀.₇Hf₀.₃O₁.₇₁N₀.₁₉ and 4H-SiC(0001), with two interfaces", "formula": "Hf10Ti23C120H24N8O66Si120", "method": "Quenched from the melt with the learned potential PET-MAD, and partly relaxed in r²SCAN with the channel's inner planes held. The barriers use this stack's line-up, HSE06 edges for the channel, and dielectric-dependent PBE0 edges for the vibrating glass. The channel is two mirrored halves, whose backs are capped with hydrogen and face each other across a gap.", "check_against_measurements": {"summary": "Barriers for holes were compared with 18 photoemission values from three groups, mostly of simple oxides on GaN. A change of insulator within one group's values was 0.63 eV off, against 1.03 eV for predicting no change, but among the metal oxides alone it was hardly better than predicting no change. Barriers for electrons failed the same check (1.6 eV off, no better than no change), and oxynitrides, the interface's own dipole and the other properties are unchecked.", "properties": {"barrier for holes": {"bar": "missed, with an error in a change of 0.63 eV, where 0.5 was allowed and predicting no change gives 1.03", "least_change_taken_as_resolved": "0.65 eV"}}, "failed": {"barrier for electrons": "an error in a change of 1.63 eV, against a bar of 0.50 and 1.60 for predicting no change"}}, "known_limit": "Against 12 measured cases on GaN and SiC, ten of this method's conduction edges were within about 0.8 eV, as often high as low. MgO's was about 3 eV too low, and that of an oxide of Al and Ti 1.5 eV too high. So a change in the barrier for electrons between insulators was no better than predicting none.", "caveats": ["By our own rule, a cell is partly crystallised if its cations' strongest Bragg peak is over half a perfect crystal's. Glassy ones have 0.15 to 0.4 of it, and some lie between.", "The hybrid's gaps of these glasses can miss those of real films by about 2 eV either way. Silica's is 9.9 eV against a measured 8.9 (Afanas'ev and Stesmans, 2000), and MgO's barriers on GaN are 2.3 eV for holes and 0.1 for electrons, against a measured 1.2 and 2.8 (Supardan and colleagues, 2019)."], "quench_ps": 13.8, "partly_crystallised": false, "strongest_bragg_peak_of_the_cations": 0.224, "barriers_ev": {"electrons": -0.887, "holes": 1.991}, "r2scan_gap_at_one_k_point_ev": 1.256, "largest_force_left_ev_angstrom": 0.105, "structure_from_learned_potential": {"lattice_angstrom": [[9.228, 5.328, 0.0], [-9.228, 5.328, 0.0], [0.0, 0.0, 43.284]], "sites_fractional": [["Si", 0.998, 0.5018, 0.6351], ["Si", 0.1684, 0.838, 0.6333], ["Si", 1.0, 0.0046, 0.6327], ["Si", 0.171, 0.3408, 0.634], ["Si", 0.3338, 0.6692, 0.633], ["Si", 0.3349, 0.1722, 0.6312], ["Si", 0.5015, 0.505, 0.6329], ["Si", 0.6652, 0.8339, 0.6332], ["Si", 0.5021, 0.0059, 0.634], ["Si", 0.6642, 0.335, 0.6345], ["Si", 0.8332, 0.6711, 0.6331], ["Si", 0.8294, 0.1686, 0.6347], ["C", 0.1653, 0.6685, 0.6197], ["C", 0.3351, 0.0038, 0.6185], ["C", 0.1671, 0.1715, 0.6184], ["C", 0.336, 0.5044, 0.618], ["C", 0.5001, 0.8376, 0.6193], ["C", 0.5015, 0.3385, 0.6184], ["C", 0.6669, 0.6691, 0.618], ["C", 0.8319, 0.0028, 0.6195], ["C", 0.6667, 0.1711, 0.6187], ["C", 0.8322, 0.5022, 0.6199], ["C", 0.0005, 0.8364, 0.6187], ["C", 0.9995, 0.3352, 0.6203], ["Si", 0.166, 0.6666, 0.5756], ["Si", 0.3339, 0.0004, 0.575], ["Si", 0.1666, 0.1677, 0.5749], ["Si", 0.3339, 0.5006, 0.5749], ["Si", 0.5, 0.8342, 0.5754], ["Si", 0.5006, 0.3345, 0.5749], ["Si", 0.6665, 0.6669, 0.5748], ["Si", 0.8329, 0.0006, 0.5754], ["Si", 0.6667, 0.1675, 0.5753], ["Si", 0.833, 0.5, 0.5757], ["Si", 0.9999, 0.8336, 0.5751], ["Si", 0.9997, 0.3336, 0.5759], ["C", 0.1667, 0.5, 0.5605], ["C", 0.3333, 0.8333, 0.5605], ["C", 0.1667, 1.0, 0.5605], ["C", 0.3333, 0.3333, 0.5605], ["C", 0.5, 0.6667, 0.5605], ["C", 0.5, 0.1667, 0.5605], ["C", 0.6667, 0.5, 0.5605], ["C", 0.8333, 0.8333, 0.5605], ["C", 0.6667, 1.0, 0.5605], ["C", 0.8333, 0.3333, 0.5605], ["C", 0.0, 0.6667, 0.5605], ["C", 0.0, 0.1667, 0.5605], ["Si", 0.1667, 0.5, 0.5168], ["Si", 0.3333, 0.8333, 0.5168], ["Si", 0.1667, 1.0, 0.5168], ["Si", 0.3333, 0.3333, 0.5168], ["Si", 0.5, 0.6667, 0.5168], ["Si", 0.5, 0.1667, 0.5168], ["Si", 0.6667, 0.5, 0.5168], ["Si", 0.8333, 0.8333, 0.5168], ["Si", 0.6667, 1.0, 0.5168], ["Si", 0.8333, 0.3333, 0.5168], ["Si", 0.0, 0.6667, 0.5168], ["Si", 0.0, 0.1667, 0.5168], ["C", 0.1667, 0.6667, 0.5022], ["C", 0.3333, 0.0, 0.5022], ["C", 0.1667, 0.1667, 0.5022], ["C", 0.3333, 0.5, 0.5022], ["C", 0.5, 0.8333, 0.5022], ["C", 0.5, 0.3333, 0.5022], ["C", 0.6667, 0.6667, 0.5022], ["C", 0.8333, 0.0, 0.5022], ["C", 0.6667, 0.1667, 0.5022], ["C", 0.8333, 0.5, 0.5022], ["C", 0.0, 0.8333, 0.5022], ["C", 0.0, 0.3333, 0.5022], ["Si", 0.1667, 0.6667, 0.4586], ["Si", 0.3333, 0.0, 0.4586], ["Si", 0.1667, 0.1667, 0.4586], ["Si", 0.3333, 0.5, 0.4586], ["Si", 0.5, 0.8333, 0.4586], ["Si", 0.5, 0.3333, 0.4586], ["Si", 0.6667, 0.6667, 0.4586], ["Si", 0.8333, 0.0, 0.4586], ["Si", 0.6667, 0.1667, 0.4586], ["Si", 0.8333, 0.5, 0.4586], ["Si", 0.0, 0.8333, 0.4586], ["Si", 0.0, 0.3333, 0.4586], ["C", 1.0, 0.5, 0.4442], ["C", 0.1667, 0.8333, 0.4442], ["C", 0.0, 0.0, 0.4442], ["C", 0.1667, 0.3333, 0.4442], ["C", 0.3333, 0.6667, 0.4442], ["C", 0.3333, 0.1667, 0.4442], ["C", 0.5, 0.5, 0.4442], ["C", 0.6667, 0.8333, 0.4442], ["C", 0.5, 1.0, 0.4442], ["C", 0.6667, 0.3333, 0.4442], ["C", 0.8333, 0.6667, 0.4442], ["C", 0.8333, 0.1667, 0.4442], ["Si", 1.0, 0.5, 0.4004], ["Si", 0.1667, 0.8333, 0.4004], ["Si", 0.0, 0.0, 0.4004], ["Si", 0.1667, 0.3333, 0.4004], ["Si", 0.3333, 0.6667, 0.4004], ["Si", 0.3333, 0.1667, 0.4004], ["Si", 0.5, 0.5, 0.4004], ["Si", 0.6667, 0.8333, 0.4004], ["Si", 0.5, 1.0, 0.4004], ["Si", 0.6667, 0.3333, 0.4004], ["Si", 0.8333, 0.6667, 0.4004], ["Si", 0.8333, 0.1667, 0.4004], ["C", 0.1667, 0.6667, 0.3859], ["C", 0.3333, 0.0, 0.3859], ["C", 0.1667, 0.1667, 0.3859], ["C", 0.3333, 0.5, 0.3859], ["C", 0.5, 0.8333, 0.3859], ["C", 0.5, 0.3333, 0.3859], ["C", 0.6667, 0.6667, 0.3859], ["C", 0.8333, 0.0, 0.3859], ["C", 0.6667, 0.1667, 0.3859], ["C", 0.8333, 0.5, 0.3859], ["C", 0.0, 0.8333, 0.3859], ["C", 0.0, 0.3333, 0.3859], ["H", 0.1667, 0.6667, 0.3612], ["H", 0.3333, 0.0, 0.3612], ["H", 0.1667, 0.1667, 0.3612], ["H", 0.3333, 0.5, 0.3612], ["H", 0.5, 0.8333, 0.3612], ["H", 0.5, 0.3333, 0.3612], ["H", 0.6667, 0.6667, 0.3612], ["H", 0.8333, 0.0, 0.3612], ["H", 0.6667, 0.1667, 0.3612], ["H", 0.8333, 0.5, 0.3612], ["H", 0.0, 0.8333, 0.3612], ["H", 0.0, 0.3333, 0.3612], ["Si", 0.9968, 0.5037, 0.9982], ["Si", 0.1659, 0.8326, 0.9984], ["Si", 0.9993, 0.9983, 0.0006], ["Si", 0.1673, 0.3368, 0.9996], ["Si", 0.3324, 0.6673, 0.9987], ["Si", 0.3309, 0.1638, 0.9992], ["Si", 0.4977, 0.5005, 0.0001], ["Si", 0.6677, 0.8377, 0.9988], ["Si", 0.4996, 0.9999, 0.9995], ["Si", 0.6644, 0.3332, 0.0016], ["Si", 0.8303, 0.6666, 0.0002], ["Si", 0.8347, 0.1682, 0.0001], ["C", 0.1668, 0.6679, 0.0134], ["C", 0.3314, 0.9989, 0.0141], ["C", 0.1658, 0.1674, 0.0134], ["C", 0.3322, 0.5021, 0.0146], ["C", 0.4989, 0.8328, 0.0138], ["C", 0.4952, 0.3321, 0.0145], ["C", 0.6644, 0.6687, 0.0139], ["C", 0.8347, 0.001, 0.0148], ["C", 0.6669, 0.166, 0.0147], ["C", 0.8316, 0.501, 0.0154], ["C", 0.0003, 0.833, 0.0141], ["C", 0.0003, 0.3368, 0.0134], ["Si", 0.1669, 0.6671, 0.0574], ["Si", 0.3329, 0.9996, 0.0578], ["Si", 0.1666, 0.1669, 0.0578], ["Si", 0.3331, 0.5007, 0.058], ["Si", 0.4996, 0.8329, 0.0576], ["Si", 0.4988, 0.333, 0.0581], ["Si", 0.6661, 0.667, 0.0578], ["Si", 0.8335, 1.0, 0.0582], ["Si", 0.6669, 0.1663, 0.0581], ["Si", 0.8334, 0.5003, 0.0582], ["Si", 0.0003, 0.8331, 0.058], ["Si", 0.0001, 0.3343, 0.0576], ["C", 0.1667, 0.5, 0.0726], ["C", 0.3333, 0.8333, 0.0726], ["C", 0.1667, 1.0, 0.0726], ["C", 0.3333, 0.3333, 0.0726], ["C", 0.5, 0.6667, 0.0726], ["C", 0.5, 0.1667, 0.0726], ["C", 0.6667, 0.5, 0.0726], ["C", 0.8333, 0.8333, 0.0726], ["C", 0.6667, 1.0, 0.0726], ["C", 0.8333, 0.3333, 0.0726], ["C", 0.0, 0.6667, 0.0726], ["C", 0.0, 0.1667, 0.0726], ["Si", 0.1667, 0.5, 0.1163], ["Si", 0.3333, 0.8333, 0.1163], ["Si", 0.1667, 1.0, 0.1163], ["Si", 0.3333, 0.3333, 0.1163], ["Si", 0.5, 0.6667, 0.1163], ["Si", 0.5, 0.1667, 0.1163], ["Si", 0.6667, 0.5, 0.1163], ["Si", 0.8333, 0.8333, 0.1163], ["Si", 0.6667, 1.0, 0.1163], ["Si", 0.8333, 0.3333, 0.1163], ["Si", 0.0, 0.6667, 0.1163], ["Si", 0.0, 0.1667, 0.1163], ["C", 0.1667, 0.6667, 0.1309], ["C", 0.3333, 0.0, 0.1309], ["C", 0.1667, 0.1667, 0.1309], ["C", 0.3333, 0.5, 0.1309], ["C", 0.5, 0.8333, 0.1309], ["C", 0.5, 0.3333, 0.1309], ["C", 0.6667, 0.6667, 0.1309], ["C", 0.8333, 0.0, 0.1309], ["C", 0.6667, 0.1667, 0.1309], ["C", 0.8333, 0.5, 0.1309], ["C", 0.0, 0.8333, 0.1309], ["C", 0.0, 0.3333, 0.1309], ["Si", 0.1667, 0.6667, 0.1745], ["Si", 0.3333, 0.0, 0.1745], ["Si", 0.1667, 0.1667, 0.1745], ["Si", 0.3333, 0.5, 0.1745], ["Si", 0.5, 0.8333, 0.1745], ["Si", 0.5, 0.3333, 0.1745], ["Si", 0.6667, 0.6667, 0.1745], ["Si", 0.8333, 0.0, 0.1745], ["Si", 0.6667, 0.1667, 0.1745], ["Si", 0.8333, 0.5, 0.1745], ["Si", 0.0, 0.8333, 0.1745], ["Si", 0.0, 0.3333, 0.1745], ["C", 1.0, 0.5, 0.1889], ["C", 0.1667, 0.8333, 0.1889], ["C", 0.0, 0.0, 0.1889], ["C", 0.1667, 0.3333, 0.1889], ["C", 0.3333, 0.6667, 0.1889], ["C", 0.3333, 0.1667, 0.1889], ["C", 0.5, 0.5, 0.1889], ["C", 0.6667, 0.8333, 0.1889], ["C", 0.5, 1.0, 0.1889], ["C", 0.6667, 0.3333, 0.1889], ["C", 0.8333, 0.6667, 0.1889], ["C", 0.8333, 0.1667, 0.1889], ["Si", 1.0, 0.5, 0.2327], ["Si", 0.1667, 0.8333, 0.2327], ["Si", 0.0, 0.0, 0.2327], ["Si", 0.1667, 0.3333, 0.2327], ["Si", 0.3333, 0.6667, 0.2327], ["Si", 0.3333, 0.1667, 0.2327], ["Si", 0.5, 0.5, 0.2327], ["Si", 0.6667, 0.8333, 0.2327], ["Si", 0.5, 1.0, 0.2327], ["Si", 0.6667, 0.3333, 0.2327], ["Si", 0.8333, 0.6667, 0.2327], ["Si", 0.8333, 0.1667, 0.2327], ["C", 0.1667, 0.6667, 0.2473], ["C", 0.3333, 0.0, 0.2473], ["C", 0.1667, 0.1667, 0.2473], ["C", 0.3333, 0.5, 0.2473], ["C", 0.5, 0.8333, 0.2473], ["C", 0.5, 0.3333, 0.2473], ["C", 0.6667, 0.6667, 0.2473], ["C", 0.8333, 0.0, 0.2473], ["C", 0.6667, 0.1667, 0.2473], ["C", 0.8333, 0.5, 0.2473], ["C", 0.0, 0.8333, 0.2473], ["C", 0.0, 0.3333, 0.2473], ["H", 0.1667, 0.6667, 0.272], ["H", 0.3333, 0.0, 0.272], ["H", 0.1667, 0.1667, 0.272], ["H", 0.3333, 0.5, 0.272], ["H", 0.5, 0.8333, 0.272], ["H", 0.5, 0.3333, 0.272], ["H", 0.6667, 0.6667, 0.272], ["H", 0.8333, 0.0, 0.272], ["H", 0.6667, 0.1667, 0.272], ["H", 0.8333, 0.5, 0.272], ["H", 0.0, 0.8333, 0.272], ["H", 0.0, 0.3333, 0.272], ["O", 0.642, 0.5248, 0.7241], ["O", 0.3319, 0.6633, 0.9593], ["O", 0.8623, 0.2753, 0.7307], ["Ti", 0.6934, 0.6947, 0.6954], ["O", 0.551, 0.0468, 0.901], ["O", 0.8234, 0.6789, 0.6712], ["O", 0.9902, 0.6032, 0.7399], ["O", 0.9997, 0.9933, 0.9611], ["O", 0.5686, 0.2176, 0.727], ["O", 0.2599, 0.6022, 0.8387], ["O", 0.2543, 0.3717, 0.8492], ["Ti", 0.428, 0.1279, 0.7586], ["O", 0.3333, 0.9253, 0.7464], ["N", 0.048, 0.1329, 0.7379], ["Ti", 0.2377, 0.2037, 0.8765], ["O", 0.5101, 0.1017, 0.7919], ["Hf", 0.1456, 0.9971, 0.8174], ["Ti", 0.3494, 0.5422, 0.8731], ["O", 0.3371, 0.1791, 0.6694], ["O", 0.1216, 0.3107, 0.7844], ["O", 0.3106, 0.1561, 0.7256], ["O", 0.464, 0.3379, 0.7694], ["Hf", 0.9024, 0.0827, 0.8684], ["O", 0.1873, 0.3511, 0.9615], ["Ti", 0.9785, 0.4639, 0.7146], ["Ti", 0.6577, 0.1278, 0.7003], ["N", 0.8325, 0.7844, 0.8536], ["O", 0.3177, 0.1109, 0.8475], ["O", 0.7969, 0.2163, 0.7938], ["Ti", 0.8171, 0.3342, 0.8797], ["N", 0.9911, 0.5183, 0.9592], ["O", 0.8591, 0.2062, 0.8971], ["Ti", 0.4625, 0.8315, 0.7495], ["O", 0.6711, 0.324, 0.9031], ["O", 0.3374, 0.1073, 0.9025], ["Ti", 0.8983, 0.6697, 0.8738], ["O", 0.0683, 0.8829, 0.7316], ["O", 0.4484, 0.9339, 0.8427], ["Ti", 0.6298, 0.5086, 0.7672], ["O", 0.9875, 0.849, 0.7865], ["Hf", 0.5045, 0.864, 0.9279], ["O", 0.3203, 0.8037, 0.9074], ["Ti", 0.6685, 0.7248, 0.8879], ["O", 0.3542, 0.3822, 0.9005], ["Ti", 0.843, 0.0111, 0.9411], ["O", 0.6572, 0.2029, 0.8464], ["Ti", 0.1204, 0.4026, 0.8221], ["O", 0.3453, 0.3976, 0.7238], ["O", 0.0113, 0.0124, 0.6703], ["Ti", 0.4717, 0.0813, 0.866], ["O", 0.7422, 0.9818, 0.8357], ["O", 0.4478, 0.6895, 0.7271], ["Hf", 0.8045, 0.4977, 0.9383], ["O", 0.8223, 0.6633, 0.9628], ["O", 0.0692, 0.1057, 0.8404], ["Ti", 0.3348, 0.4773, 0.9367], ["O", 0.6506, 0.662, 0.7902], ["O", 0.1761, 0.8582, 0.6708], ["O", 0.1918, 0.8293, 0.813], ["O", 0.3321, 0.6594, 0.6704], ["Ti", 0.2998, 0.5196, 0.6994], ["Hf", 0.139, 0.6461, 0.9252], ["Ti", 0.2341, 0.2556, 0.7534], ["O", 0.3225, 0.1447, 0.9605], ["O", 0.6452, 0.3246, 0.6725], ["O", 0.8063, 0.1628, 0.6723], ["O", 0.9862, 0.4992, 0.6729], ["O", 0.7865, 0.8145, 0.7274], ["O", 0.5306, 0.8586, 0.7942], ["Hf", 0.1609, 0.0057, 0.6949], ["O", 0.4908, 0.66, 0.9102], ["Hf", 0.5108, 0.168, 0.9354], ["O", 0.0279, 0.4954, 0.8017], ["Hf", 0.4886, 0.332, 0.702], ["N", 0.497, 0.9997, 0.9603], ["O", 0.6126, 0.9906, 0.7298], ["Ti", 0.933, 0.1966, 0.7611], ["N", 0.0714, 0.0922, 0.9002], ["O", 0.2755, 0.7045, 0.7752], ["O", 0.849, 0.1614, 0.9622], ["O", 0.4816, 0.4979, 0.9621], ["Hf", 0.1232, 0.7759, 0.7635], ["Ti", 0.3311, 0.7696, 0.8146], ["O", 0.0558, 0.7939, 0.9014], ["O", 0.9468, 0.5189, 0.8994], ["Ti", 0.638, 0.0605, 0.8125], ["Ti", 0.9319, 0.9296, 0.7525], ["O", 0.5146, 0.0201, 0.6719], ["O", 0.1932, 0.3648, 0.6711], ["N", 0.6828, 0.8659, 0.9592], ["O", 0.5094, 0.5087, 0.6719], ["O", 0.1608, 0.8335, 0.9598], ["O", 0.9601, 0.2998, 0.8453], ["O", 0.7605, 0.4669, 0.7838], ["O", 0.1502, 0.4856, 0.7239], ["N", 0.5447, 0.6716, 0.8527], ["Ti", 0.8406, 0.4028, 0.8109], ["Ti", 0.6888, 0.7802, 0.8241], ["O", 0.8428, 0.4988, 0.8478], ["O", 0.2138, 0.5185, 0.9051], ["O", 0.7486, 0.6108, 0.9017], ["O", 0.2436, 0.1082, 0.7812], ["O", 0.7441, 0.9233, 0.9003], ["Hf", 0.1492, 0.9811, 0.9287], ["O", 0.6611, 0.8149, 0.6707], ["O", 0.8396, 0.0109, 0.7754], ["N", 0.6538, 0.3308, 0.9629]]}, "structure_after_r2scan": {"lattice_angstrom": [[9.228, 5.328, 0.0], [-9.228, 5.328, 0.0], [0.0, 0.0, 43.284]], "sites_fractional": [["Si", 0.9983, 0.4992, 0.6353], ["Si", 0.1673, 0.8364, 0.6334], ["Si", 0.9997, 0.0016, 0.6329], ["Si", 0.17, 0.3366, 0.6332], ["Si", 0.3337, 0.6667, 0.6331], ["Si", 0.3339, 0.1692, 0.6313], ["Si", 0.5002, 0.5014, 0.6327], ["Si", 0.6658, 0.8313, 0.6333], ["Si", 0.5018, 0.0024, 0.6334], ["Si", 0.6646, 0.3322, 0.6335], ["Si", 0.831, 0.6676, 0.6334], ["Si", 0.8304, 0.1661, 0.6339], ["C", 0.1655, 0.667, 0.6202], ["C", 0.335, 0.0016, 0.6186], ["C", 0.1664, 0.1683, 0.6183], ["C", 0.335, 0.5018, 0.618], ["C", 0.5002, 0.8347, 0.6194], ["C", 0.5006, 0.3356, 0.6184], ["C", 0.6657, 0.6663, 0.6181], ["C", 0.832, 0.0002, 0.6195], ["C", 0.6667, 0.168, 0.6184], ["C", 0.8328, 0.5003, 0.6201], ["C", 0.9989, 0.8334, 0.6189], ["C", 0.9996, 0.3333, 0.6201], ["Si", 0.166, 0.6664, 0.5757], ["Si", 0.3339, 0.0001, 0.575], ["Si", 0.1664, 0.167, 0.5749], ["Si", 0.3339, 0.5002, 0.5748], ["Si", 0.5001, 0.8336, 0.5753], ["Si", 0.5002, 0.334, 0.5748], ["Si", 0.6663, 0.6664, 0.5748], ["Si", 0.8329, 1.0, 0.5754], ["Si", 0.6666, 0.1669, 0.575], ["Si", 0.8334, 0.5, 0.5757], ["Si", 0.9995, 0.833, 0.5753], ["Si", 0.9997, 0.3332, 0.5757], ["C", 0.1667, 0.5, 0.5605], ["C", 0.3333, 0.8333, 0.5605], ["C", 0.1667, 1.0, 0.5605], ["C", 0.3333, 0.3333, 0.5605], ["C", 0.5, 0.6667, 0.5605], ["C", 0.5, 0.1667, 0.5605], ["C", 0.6667, 0.5, 0.5605], ["C", 0.8333, 0.8333, 0.5605], ["C", 0.6667, 1.0, 0.5605], ["C", 0.8333, 0.3333, 0.5605], ["C", 0.0, 0.6667, 0.5605], ["C", 0.0, 0.1667, 0.5605], ["Si", 0.1667, 0.5, 0.5168], ["Si", 0.3333, 0.8333, 0.5168], ["Si", 0.1667, 1.0, 0.5168], ["Si", 0.3333, 0.3333, 0.5168], ["Si", 0.5, 0.6667, 0.5168], ["Si", 0.5, 0.1667, 0.5168], ["Si", 0.6667, 0.5, 0.5168], ["Si", 0.8333, 0.8333, 0.5168], ["Si", 0.6667, 1.0, 0.5168], ["Si", 0.8333, 0.3333, 0.5168], ["Si", 0.0, 0.6667, 0.5168], ["Si", 0.0, 0.1667, 0.5168], ["C", 0.1667, 0.6667, 0.5022], ["C", 0.3333, 0.0, 0.5022], ["C", 0.1667, 0.1667, 0.5022], ["C", 0.3333, 0.5, 0.5022], ["C", 0.5, 0.8333, 0.5022], ["C", 0.5, 0.3333, 0.5022], ["C", 0.6667, 0.6667, 0.5022], ["C", 0.8333, 0.0, 0.5022], ["C", 0.6667, 0.1667, 0.5022], ["C", 0.8333, 0.5, 0.5022], ["C", 0.0, 0.8333, 0.5022], ["C", 0.0, 0.3333, 0.5022], ["Si", 0.1667, 0.6667, 0.4586], ["Si", 0.3333, 0.0, 0.4586], ["Si", 0.1667, 0.1667, 0.4586], ["Si", 0.3333, 0.5, 0.4586], ["Si", 0.5, 0.8333, 0.4586], ["Si", 0.5, 0.3333, 0.4586], ["Si", 0.6667, 0.6667, 0.4586], ["Si", 0.8333, 0.0, 0.4586], ["Si", 0.6667, 0.1667, 0.4586], ["Si", 0.8333, 0.5, 0.4586], ["Si", 0.0, 0.8333, 0.4586], ["Si", 0.0, 0.3333, 0.4586], ["C", 1.0, 0.5, 0.4442], ["C", 0.1667, 0.8333, 0.4442], ["C", 0.0, 0.0, 0.4442], ["C", 0.1667, 0.3333, 0.4442], ["C", 0.3333, 0.6667, 0.4442], ["C", 0.3333, 0.1667, 0.4442], ["C", 0.5, 0.5, 0.4442], ["C", 0.6667, 0.8333, 0.4442], ["C", 0.5, 1.0, 0.4442], ["C", 0.6667, 0.3333, 0.4442], ["C", 0.8333, 0.6667, 0.4442], ["C", 0.8333, 0.1667, 0.4442], ["Si", 1.0, 0.5, 0.4004], ["Si", 0.1667, 0.8333, 0.4004], ["Si", 0.0, 0.0, 0.4004], ["Si", 0.1667, 0.3333, 0.4004], ["Si", 0.3333, 0.6667, 0.4004], ["Si", 0.3333, 0.1667, 0.4004], ["Si", 0.5, 0.5, 0.4004], ["Si", 0.6667, 0.8333, 0.4004], ["Si", 0.5, 1.0, 0.4004], ["Si", 0.6667, 0.3333, 0.4004], ["Si", 0.8333, 0.6667, 0.4004], ["Si", 0.8333, 0.1667, 0.4004], ["C", 0.1667, 0.6667, 0.3859], ["C", 0.3333, 0.0, 0.3859], ["C", 0.1667, 0.1667, 0.3859], ["C", 0.3333, 0.5, 0.3859], ["C", 0.5, 0.8333, 0.3859], ["C", 0.5, 0.3333, 0.3859], ["C", 0.6667, 0.6667, 0.3859], ["C", 0.8333, 0.0, 0.3859], ["C", 0.6667, 0.1667, 0.3859], ["C", 0.8333, 0.5, 0.3859], ["C", 0.0, 0.8333, 0.3859], ["C", 0.0, 0.3333, 0.3859], ["H", 0.1667, 0.6667, 0.3612], ["H", 0.3333, 0.0, 0.3612], ["H", 0.1667, 0.1667, 0.3612], ["H", 0.3333, 0.5, 0.3612], ["H", 0.5, 0.8333, 0.3612], ["H", 0.5, 0.3333, 0.3612], ["H", 0.6667, 0.6667, 0.3612], ["H", 0.8333, 0.0, 0.3612], ["H", 0.6667, 0.1667, 0.3612], ["H", 0.8333, 0.5, 0.3612], ["H", 0.0, 0.8333, 0.3612], ["H", 0.0, 0.3333, 0.3612], ["Si", 0.9987, 0.5012, 0.9988], ["Si", 0.1667, 0.8303, 0.9992], ["Si", 0.0004, 0.9968, 0.0001], ["Si", 0.1682, 0.3339, 0.9995], ["Si", 0.3327, 0.6646, 0.9993], ["Si", 0.3322, 0.1613, 0.9993], ["Si", 0.4987, 0.4986, 0.0003], ["Si", 0.6697, 0.8367, 0.9985], ["Si", 0.4998, 0.9977, 0.0003], ["Si", 0.6644, 0.3307, 0.0016], ["Si", 0.8306, 0.6634, 0.9998], ["Si", 0.8358, 0.1669, 0.0001], ["C", 0.1679, 0.666, 0.0138], ["C", 0.3321, 0.9972, 0.0146], ["C", 0.1667, 0.1652, 0.0132], ["C", 0.3328, 0.4997, 0.0145], ["C", 0.5, 0.8305, 0.0138], ["C", 0.4961, 0.3305, 0.0145], ["C", 0.6657, 0.6672, 0.0136], ["C", 0.836, 0.9998, 0.0145], ["C", 0.6678, 0.1643, 0.0148], ["C", 0.8323, 0.4989, 0.0152], ["C", 1.0, 0.831, 0.0137], ["C", 0.0018, 0.3345, 0.0136], ["Si", 0.1671, 0.6667, 0.0577], ["Si", 0.3329, 0.9993, 0.058], ["Si", 0.1667, 0.1664, 0.0577], ["Si", 0.333, 0.5002, 0.0581], ["Si", 0.4999, 0.8324, 0.0578], ["Si", 0.4988, 0.3326, 0.0581], ["Si", 0.6663, 0.667, 0.0577], ["Si", 0.8337, 0.9996, 0.0581], ["Si", 0.6671, 0.1661, 0.0582], ["Si", 0.8333, 0.4998, 0.0582], ["Si", 1.0, 0.8328, 0.0578], ["Si", 0.0003, 0.3338, 0.0577], ["C", 0.1667, 0.5, 0.0726], ["C", 0.3333, 0.8333, 0.0726], ["C", 0.1667, 1.0, 0.0726], ["C", 0.3333, 0.3333, 0.0726], ["C", 0.5, 0.6667, 0.0726], ["C", 0.5, 0.1667, 0.0726], ["C", 0.6667, 0.5, 0.0726], ["C", 0.8333, 0.8333, 0.0726], ["C", 0.6667, 1.0, 0.0726], ["C", 0.8333, 0.3333, 0.0726], ["C", 0.0, 0.6667, 0.0726], ["C", 0.0, 0.1667, 0.0726], ["Si", 0.1667, 0.5, 0.1163], ["Si", 0.3333, 0.8333, 0.1163], ["Si", 0.1667, 1.0, 0.1163], ["Si", 0.3333, 0.3333, 0.1163], ["Si", 0.5, 0.6667, 0.1163], ["Si", 0.5, 0.1667, 0.1163], ["Si", 0.6667, 0.5, 0.1163], ["Si", 0.8333, 0.8333, 0.1163], ["Si", 0.6667, 1.0, 0.1163], ["Si", 0.8333, 0.3333, 0.1163], ["Si", 0.0, 0.6667, 0.1163], ["Si", 0.0, 0.1667, 0.1163], ["C", 0.1667, 0.6667, 0.1309], ["C", 0.3333, 0.0, 0.1309], ["C", 0.1667, 0.1667, 0.1309], ["C", 0.3333, 0.5, 0.1309], ["C", 0.5, 0.8333, 0.1309], ["C", 0.5, 0.3333, 0.1309], ["C", 0.6667, 0.6667, 0.1309], ["C", 0.8333, 0.0, 0.1309], ["C", 0.6667, 0.1667, 0.1309], ["C", 0.8333, 0.5, 0.1309], ["C", 0.0, 0.8333, 0.1309], ["C", 0.0, 0.3333, 0.1309], ["Si", 0.1667, 0.6667, 0.1745], ["Si", 0.3333, 0.0, 0.1745], ["Si", 0.1667, 0.1667, 0.1745], ["Si", 0.3333, 0.5, 0.1745], ["Si", 0.5, 0.8333, 0.1745], ["Si", 0.5, 0.3333, 0.1745], ["Si", 0.6667, 0.6667, 0.1745], ["Si", 0.8333, 0.0, 0.1745], ["Si", 0.6667, 0.1667, 0.1745], ["Si", 0.8333, 0.5, 0.1745], ["Si", 0.0, 0.8333, 0.1745], ["Si", 0.0, 0.3333, 0.1745], ["C", 1.0, 0.5, 0.1889], ["C", 0.1667, 0.8333, 0.1889], ["C", 0.0, 0.0, 0.1889], ["C", 0.1667, 0.3333, 0.1889], ["C", 0.3333, 0.6667, 0.1889], ["C", 0.3333, 0.1667, 0.1889], ["C", 0.5, 0.5, 0.1889], ["C", 0.6667, 0.8333, 0.1889], ["C", 0.5, 1.0, 0.1889], ["C", 0.6667, 0.3333, 0.1889], ["C", 0.8333, 0.6667, 0.1889], ["C", 0.8333, 0.1667, 0.1889], ["Si", 1.0, 0.5, 0.2327], ["Si", 0.1667, 0.8333, 0.2327], ["Si", 0.0, 0.0, 0.2327], ["Si", 0.1667, 0.3333, 0.2327], ["Si", 0.3333, 0.6667, 0.2327], ["Si", 0.3333, 0.1667, 0.2327], ["Si", 0.5, 0.5, 0.2327], ["Si", 0.6667, 0.8333, 0.2327], ["Si", 0.5, 1.0, 0.2327], ["Si", 0.6667, 0.3333, 0.2327], ["Si", 0.8333, 0.6667, 0.2327], ["Si", 0.8333, 0.1667, 0.2327], ["C", 0.1667, 0.6667, 0.2473], ["C", 0.3333, 0.0, 0.2473], ["C", 0.1667, 0.1667, 0.2473], ["C", 0.3333, 0.5, 0.2473], ["C", 0.5, 0.8333, 0.2473], ["C", 0.5, 0.3333, 0.2473], ["C", 0.6667, 0.6667, 0.2473], ["C", 0.8333, 0.0, 0.2473], ["C", 0.6667, 0.1667, 0.2473], ["C", 0.8333, 0.5, 0.2473], ["C", 0.0, 0.8333, 0.2473], ["C", 0.0, 0.3333, 0.2473], ["H", 0.1667, 0.6667, 0.272], ["H", 0.3333, 0.0, 0.272], ["H", 0.1667, 0.1667, 0.272], ["H", 0.3333, 0.5, 0.272], ["H", 0.5, 0.8333, 0.272], ["H", 0.5, 0.3333, 0.272], ["H", 0.6667, 0.6667, 0.272], ["H", 0.8333, 0.0, 0.272], ["H", 0.6667, 0.1667, 0.272], ["H", 0.8333, 0.5, 0.272], ["H", 0.0, 0.8333, 0.272], ["H", 0.0, 0.3333, 0.272], ["O", 0.647, 0.5098, 0.7243], ["O", 0.3328, 0.6601, 0.9596], ["O", 0.8896, 0.2616, 0.731], ["Ti", 0.6861, 0.6881, 0.6966], ["O", 0.5617, 0.0275, 0.9021], ["O", 0.812, 0.6678, 0.6714], ["O", 0.9982, 0.5818, 0.741], ["O", 0.0012, 0.9931, 0.9604], ["O", 0.587, 0.2087, 0.7266], ["O", 0.2784, 0.5819, 0.8371], ["O", 0.2737, 0.3549, 0.8487], ["Ti", 0.4447, 0.1041, 0.7576], ["O", 0.3547, 0.9071, 0.7457], ["N", 0.0694, 0.1109, 0.7373], ["Ti", 0.2569, 0.1878, 0.8758], ["O", 0.5362, 0.088, 0.7908], ["Hf", 0.1704, 0.9767, 0.8172], ["Ti", 0.3654, 0.528, 0.8726], ["O", 0.3359, 0.1753, 0.6696], ["O", 0.1412, 0.2919, 0.7836], ["O", 0.3305, 0.1413, 0.7257], ["O", 0.4733, 0.3257, 0.7701], ["Hf", 0.9245, 0.0678, 0.8669], ["O", 0.1881, 0.345, 0.9612], ["Ti", 0.9955, 0.4503, 0.7144], ["Ti", 0.6614, 0.1117, 0.6992], ["N", 0.85, 0.7601, 0.8527], ["O", 0.3393, 0.0854, 0.8477], ["O", 0.8193, 0.1964, 0.7945], ["Ti", 0.8295, 0.3127, 0.8811], ["N", 0.9961, 0.5136, 0.9597], ["O", 0.8702, 0.1796, 0.8981], ["Ti", 0.4829, 0.81, 0.7475], ["O", 0.6838, 0.3038, 0.9035], ["O", 0.344, 0.0937, 0.9035], ["Ti", 0.9084, 0.6465, 0.8742], ["O", 0.0875, 0.8669, 0.7313], ["O", 0.4704, 0.9088, 0.8414], ["Ti", 0.6447, 0.4891, 0.7671], ["O", 0.0081, 0.8285, 0.7866], ["Hf", 0.4953, 0.8469, 0.9308], ["O", 0.32, 0.7975, 0.9071], ["Ti", 0.6779, 0.7084, 0.8903], ["O", 0.3662, 0.3722, 0.901], ["Ti", 0.8453, 0.0128, 0.9401], ["O", 0.6755, 0.1775, 0.8467], ["Ti", 0.1374, 0.3816, 0.8218], ["O", 0.3479, 0.3775, 0.7235], ["O", 0.0113, 0.0086, 0.6705], ["Ti", 0.49, 0.0532, 0.8654], ["O", 0.761, 0.9577, 0.8346], ["O", 0.4856, 0.6747, 0.7242], ["Hf", 0.8102, 0.4875, 0.9389], ["O", 0.8228, 0.6537, 0.9623], ["O", 0.0903, 0.0841, 0.8392], ["Ti", 0.3371, 0.4631, 0.9362], ["O", 0.6674, 0.6416, 0.7904], ["O", 0.1748, 0.8587, 0.6708], ["O", 0.2162, 0.809, 0.8109], ["O", 0.3365, 0.6538, 0.6706], ["Ti", 0.3146, 0.5077, 0.6966], ["Hf", 0.1442, 0.6336, 0.9252], ["Ti", 0.2592, 0.2423, 0.7539], ["O", 0.3267, 0.1399, 0.9606], ["O", 0.6464, 0.319, 0.6713], ["O", 0.8111, 0.1603, 0.6719], ["O", 0.9901, 0.4916, 0.6733], ["O", 0.8014, 0.8004, 0.7276], ["O", 0.5484, 0.8408, 0.7916], ["Hf", 0.162, 0.0057, 0.6955], ["O", 0.5023, 0.6539, 0.9105], ["Hf", 0.5159, 0.1593, 0.9356], ["O", 0.0435, 0.4737, 0.8028], ["Hf", 0.4995, 0.3205, 0.7014], ["N", 0.4969, 0.9934, 0.961], ["O", 0.6252, 0.9742, 0.7286], ["Ti", 0.9554, 0.1767, 0.76], ["N", 0.0925, 0.0866, 0.8986], ["O", 0.2957, 0.6819, 0.7725], ["O", 0.8504, 0.1613, 0.9622], ["O", 0.4841, 0.4953, 0.9623], ["Hf", 0.1406, 0.7578, 0.7622], ["Ti", 0.3514, 0.7472, 0.812], ["O", 0.057, 0.7749, 0.9025], ["O", 0.9559, 0.4987, 0.9], ["Ti", 0.6586, 0.0387, 0.8115], ["Ti", 0.9484, 0.9073, 0.753], ["O", 0.5156, 0.013, 0.6718], ["O", 0.1929, 0.3557, 0.6707], ["N", 0.6869, 0.8654, 0.9583], ["O", 0.503, 0.5005, 0.6722], ["O", 0.1639, 0.8289, 0.9607], ["O", 0.9812, 0.2771, 0.8461], ["O", 0.7698, 0.4383, 0.784], ["O", 0.175, 0.4914, 0.7227], ["N", 0.5598, 0.6532, 0.8539], ["Ti", 0.8541, 0.3792, 0.8112], ["Ti", 0.7082, 0.756, 0.8252], ["O", 0.8541, 0.4702, 0.8485], ["O", 0.2286, 0.5129, 0.9042], ["O", 0.7544, 0.5892, 0.9013], ["O", 0.268, 0.0848, 0.7808], ["O", 0.7787, 0.9064, 0.8991], ["Hf", 0.1562, 0.9725, 0.9295], ["O", 0.664, 0.8131, 0.6711], ["O", 0.8583, 0.9928, 0.7748], ["N", 0.6534, 0.3247, 0.9627]]}, "definitions": "The barrier for holes is the channel's valence edge less the insulator's, and that for electrons is the insulator's conduction edge less the channel's. By our own rule, the glass's valence edge passes over one filled level for every 20 anions, which in oxides usually puts it 0.2 to 0.7 eV under the highest, and with nitrogen can put it further. Its conduction edge passes over up to as many empty levels that are spread over fewer than ten atoms.", "run_times": ["r²SCAN and HSE06 on the channel's crystal (8 atoms): 8 s on 16 vCPUs (Intel Xeon).", "melt, quench and vibrations of the glass with PET-MAD, 6 runs (105 atoms): 2,094 to 2,647 s each on 4 vCPUs (AMD EPYC).", "r²SCAN relaxation of the glass in the DFT code, 6 runs (105 atoms): 173 to 1,359 s each on 16 vCPUs (AMD EPYC, Intel Xeon).", "levels of the glass in the DFT code, once with HSE06 and twice with dielectric-dependent PBE0, 6 runs (105 atoms): 289 to 811 s each on 16 vCPUs (AMD EPYC, Intel Xeon).", "melt and quench of the insulator on the channel with PET-MAD, 10 runs (275 atoms): 586 to 1,307 s each on 16 vCPUs (AMD EPYC, Intel Xeon).", "r²SCAN relaxation of the stack in the DFT code, 10 runs (371 atoms): 174 to 463 s each on 16 vCPUs (AMD EPYC, Intel Xeon)."]}